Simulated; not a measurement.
{"material": "amorphous SiO₂/largely crystalline HfO₂ with an oxide layer of 50% Ge and 50% Y", "family": "dipole layers between amorphous silica and largely crystalline hafnia", "design": {"dopant": "Y", "codopant": "Ge", "share": 50}, "added_cations_1e14_per_cm2": {"Ge": 3.63, "Y": 3.63}, "method": "Learned potentials made this structure. NEP89 quenched the two films, and PET-MAD relaxed them, and then, with every mass set to 25 u, melted the middle of the stack at 5000 K, held it at 3200 K for 4.5 ps, cooled it to 1400 K in 9 ps and then to 100 K, and relaxed it. r²SCAN at 500 eV (PAW, Γ point, dipole correction) then relaxed it for up to 12 steps, towards 0.12 eV/Å. Atoms tagged 0 stayed where the potentials put them, and those tagged 2 moved as one body. The undoped stacks' and crystalline oxides' values were calculated beforehand in the DFT code, with the same PAW files. A threshold shift is the vacuum step of a blank, which is the same stack with a layer of HfO₂, less this stack's.", "check_against_measurements": "This method missed its check: for six elements, differences between mean shifts were 0.32 V off, where 0.25 was allowed and predicting no change gives 0.44. That supports a large change's direction, and not its size. The other quantities are unchecked. No measured shift was compared for Ge. Measured with Y alone, in other stacks: −0.14 V for 0.1 nm of its oxide, and −0.22 V for 0.7 nm (Zheng et al., IEEE Transactions on Electron Devices, 2022).", "limits": "There is no silicon channel, gate metal or fixed charge, and the layer was put at the interface by hand. The potentials have no explicit long-range electrostatics. PET-MAD's energies favour large dipoles more than r²SCAN's do, so it probably exaggerates differences between layers. The slab's free faces can set its gap. The melt's height is fixed by an assumed volume for each oxide, which the added thickness mostly repeats.", "note": "This is one small glass. Its step scatters from glass to glass by 0.6 to 1.2 V, depending on the layer, so only the mean of many is a prediction. A state's shares are as the DFT code divides it among the atoms, and another division would give other shares.", "zero_of_the_shifts": "The blank only adds HfO₂ to HfO₂, which should shift nothing, yet its vacuum step lies 0.26 ± 0.05 V from that of the stack with no layer, for an unknown cause. So the zero of these shifts is unsure by about that much, and those from the blank were mostly more negative than the measured ones. This layer's mean shift is negative from the blank and positive from the stack with no layer, so the calculation doesn't show which way it moves a threshold.", "threshold_shift_of_all_cells_V": {"mean": -0.162, "standard_error": 0.073, "cells": 127, "mean_from_the_stack_with_no_layer": 0.098}, "r2SCAN": {"vacuum_step_hafnia_less_silica_eV": -2.003, "slab_gap_eV": 3.801, "highest_filled_state_shares": {"O": 0.95, "Si": 0.03, "Hf": 0.01, "Ge": 0.0, "Y": 0.01}, "lowest_empty_state_shares": {"O": 0.43, "Si": 0.0, "Hf": 0.54, "Ge": 0.02, "Y": 0.01}, "threshold_shift_V": 0.444, "largest_force_left_eV_per_angstrom": 0.101, "dopants": {"Ge": {"effective_coordination_number": 4.15, "oxygen_bond_angstrom": 1.783, "share_of_its_oxygens_on_Si": 0.12, "share_of_its_oxygens_on_Hf": 0.76}, "Y": {"effective_coordination_number": 5.78, "oxygen_bond_angstrom": 2.29, "share_of_its_oxygens_on_Si": 0.23, "share_of_its_oxygens_on_Hf": 0.73}}, "Si_O_Si_bridges": 45, "oxygens_on_one_Si": 7, "O_O_bonds": 0}, "structure_from_the_learned_potentials": {"cell_angstrom": [10.5, 10.5, 29.0], "elements": "O O Si O O O O Si Si O O Si O O O Si O O Si Si Si O O Si O O O Si O O Si Si O O O O O Si Si O O O Si Si O O Si O O Si O O O O O O O O O Si O Si Si O O O O Si Si O O Si O Hf O Hf O Hf Hf O O Hf Hf O O O O Hf O O O O O O O Hf O Hf O Hf O Hf O O Hf O O Hf O O O Hf O Hf O O O O O Hf O O O Hf O O O O Hf Hf O Hf Hf Hf O O O Hf O O O O O Hf O Ge O Ge O Y O Ge O Y O O Ge O O O O Y O Y O O", "tags": "0111010001010011100100100000110011000100101011101110101000011010111101111122111211212222112221121111121221112222222211111211121212211212222112221111111111111111111111", "positions_angstrom": [[2.293, 9.936, 7.046], [8.076, 0.521, 9.439], [5.797, 10.06, 12.2], [2.314, 5.702, 10.302], [10.026, 10.475, 7.252], [8.556, 6.772, 12.077], [7.614, 9.796, 5.943], [3.198, 8.731, 6.452], [0.568, 2.601, 8.52], [3.667, 4.841, 18.061], [9.346, 1.275, 5.155], [2.771, 10.078, 13.015], [1.461, 1.271, 8.527], [9.196, 4.045, 5.286], [5.468, 3.827, 12.715], [6.838, 6.121, 9.591], [5.309, 8.429, 12.394], [6.15, 9.936, 8.099], [1.002, 10.329, 7.946], [8.716, 5.208, 11.613], [3.392, 6.002, 7.328], [3.493, 7.612, 7.605], [8.09, 4.402, 12.809], [0.441, 7.893, 5.652], [5.853, 1.203, 6.137], [0.282, 7.858, 7.294], [1.754, 5.787, 7.395], [6.083, 5.442, 6.594], [7.411, 7.639, 9.906], [5.737, 0.124, 10.634], [0.398, 6.431, 8.104], [9.341, 2.633, 6.076], [8.046, 5.124, 10.098], [3.84, 3.776, 10.767], [2.081, 8.043, 5.38], [0.166, 2.857, 6.978], [4.703, 9.292, 5.97], [2.934, 4.387, 9.594], [6.062, 10.117, 6.482], [10.09, 9.16, 5.071], [3.958, 6.03, 12.389], [6.029, 2.026, 8.598], [4.372, 7.39, 13.166], [9.2, 10.286, 5.847], [0.854, 9.507, 9.334], [1.59, 3.649, 9.149], [0.402, 9.839, 10.829], [9.614, 5.577, 7.508], [10.037, 0.712, 11.226], [4.774, 4.803, 11.659], [9.75, 2.575, 9.441], [6.267, 6.156, 8.037], [6.627, 0.614, 13.236], [4.55, 5.86, 6.127], [2.134, 0.238, 14.302], [10.116, 6.56, 5.14], [7.469, 5.895, 5.821], [5.995, 3.833, 6.598], [8.076, 2.392, 7.055], [6.449, 0.539, 9.261], [4.211, 0.084, 12.614], [9.087, 5.544, 5.932], [8.891, 1.575, 10.359], [3.85, 4.76, 8.298], [9.748, 8.766, 11.162], [1.106, 7.083, 12.015], [5.635, 5.667, 10.571], [0.856, 5.988, 10.903], [6.465, 2.39, 7.08], [7.856, 2.211, 11.371], [0.131, 6.683, 9.633], [8.252, 8.104, 11.224], [1.207, 6.273, 14.811], [1.282, 0.924, 19.765], [4.67, 0.594, 21.92], [8.162, 1.855, 23.499], [2.903, 8.33, 13.428], [1.014, 5.895, 19.837], [10.258, 6.05, 16.177], [6.408, 3.006, 23.928], [6.292, 4.594, 20.251], [9.993, 3.392, 18.241], [9.908, 4.441, 22.396], [10.106, 1.984, 19.708], [4.669, 5.843, 21.914], [9.915, 0.565, 23.873], [1.158, 0.599, 21.915], [4.664, 7.103, 23.496], [4.61, 2.432, 17.473], [8.105, 4.225, 18.398], [9.917, 8.256, 23.926], [8.165, 8.571, 22.112], [4.667, 8.57, 22.107], [4.751, 9.986, 18.288], [9.596, 0.454, 15.591], [4.663, 1.856, 23.499], [6.173, 7.758, 16.777], [4.84, 0.844, 19.785], [8.965, 2.071, 13.84], [7.083, 2.732, 13.164], [2.927, 10.062, 20.242], [1.159, 1.856, 23.497], [7.161, 2.694, 15.519], [1.159, 3.323, 22.106], [1.161, 7.106, 23.492], [9.724, 7.061, 20.05], [10.475, 7.942, 16.798], [6.302, 8.627, 18.649], [6.418, 0.565, 23.87], [4.662, 3.317, 22.104], [2.911, 5.814, 23.858], [9.915, 9.693, 22.399], [8.158, 5.849, 21.915], [2.91, 4.436, 22.393], [8.159, 3.322, 22.108], [1.153, 5.846, 21.912], [0.483, 5.263, 17.923], [6.097, 5.101, 16.925], [6.488, 7.05, 19.843], [9.953, 8.486, 18.699], [4.287, 7.394, 18.709], [2.912, 8.253, 23.924], [2.835, 5.0, 20.346], [4.699, 5.727, 19.81], [9.942, 4.554, 20.214], [6.412, 5.814, 23.872], [10.14, 9.922, 20.199], [6.412, 8.255, 23.929], [6.619, 3.091, 17.454], [6.418, 9.689, 22.401], [8.17, 0.598, 21.917], [2.92, 8.919, 18.441], [8.1, 5.726, 19.773], [6.41, 4.44, 22.398], [9.92, 3.61, 16.153], [9.91, 3.007, 23.926], [2.912, 0.564, 23.866], [8.164, 7.103, 23.5], [2.911, 3.005, 23.924], [4.835, 6.924, 14.6], [3.194, 2.126, 19.777], [1.164, 8.573, 22.102], [9.908, 5.815, 23.868], [2.915, 9.689, 22.399], [1.224, 10.194, 18.129], [7.269, 6.392, 16.604], [1.51, 7.679, 19.168], [8.952, 2.146, 15.643], [8.407, 6.749, 17.951], [8.265, 0.767, 19.62], [1.52, 2.62, 18.04], [3.201, 3.136, 18.241], [10.33, 4.868, 11.446], [4.123, 6.606, 16.493], [7.509, 9.293, 12.033], [8.443, 6.153, 15.369], [1.198, 7.559, 13.631], [1.688, 9.932, 11.792], [6.344, 9.945, 20.299], [0.084, 8.807, 14.047], [8.525, 1.943, 17.536], [0.978, 9.859, 15.857], [2.809, 8.418, 16.553], [8.949, 10.458, 13.353], [8.15, 9.414, 18.393], [6.412, 1.933, 19.234]]}, "structure_after_r2SCAN": {"cell_angstrom": [10.5, 10.5, 29.0], "elements": "O O Si O O O O Si Si O O Si O O O Si O O Si Si Si O O Si O O O Si O O Si Si O O O O O Si Si O O O Si Si O O Si O O Si O O O O O O O O O Si O Si Si O O O O Si Si O O Si O Hf O Hf O Hf Hf O O Hf Hf O O O O Hf O O O O O O O Hf O Hf O Hf O Hf O O Hf O O Hf O O O Hf O Hf O O O O O Hf O O O Hf O O O O Hf Hf O Hf Hf Hf O O O Hf O O O O O Hf O Ge O Ge O Y O Ge O Y O O Ge O O O O Y O Y O O", "tags": "0111010001010011100100100000110011000100101011101110101000011010111101111122111211212222112221121111121221112222222211111211121212211212222112221111111111111111111111", "positions_angstrom": [[2.293, 9.936, 7.046], [8.067, 0.533, 9.46], [5.789, 10.108, 12.221], [2.305, 5.73, 10.303], [10.026, 10.475, 7.252], [8.53, 6.828, 12.077], [7.614, 9.796, 5.943], [3.198, 8.731, 6.452], [0.568, 2.601, 8.52], [3.587, 5.062, 18.156], [9.346, 1.275, 5.155], [2.757, 10.136, 13.032], [1.461, 1.271, 8.527], [9.196, 4.045, 5.286], [5.475, 3.932, 12.72], [6.825, 6.173, 9.589], [5.319, 8.483, 12.486], [6.15, 9.936, 8.099], [1.002, 10.329, 7.946], [8.71, 5.269, 11.604], [3.392, 6.002, 7.328], [3.493, 7.612, 7.605], [8.101, 4.459, 12.809], [0.441, 7.893, 5.652], [5.853, 1.203, 6.137], [0.282, 7.858, 7.294], [1.754, 5.787, 7.395], [6.083, 5.442, 6.594], [7.401, 7.692, 9.903], [5.73, 0.133, 10.637], [0.398, 6.431, 8.104], [9.341, 2.633, 6.076], [8.025, 5.17, 10.101], [3.841, 3.836, 10.788], [2.081, 8.043, 5.38], [0.166, 2.857, 6.978], [4.703, 9.292, 5.97], [2.926, 4.408, 9.6], [6.062, 10.117, 6.482], [10.09, 9.16, 5.071], [3.937, 6.108, 12.404], [6.029, 2.026, 8.598], [4.347, 7.446, 13.213], [9.2, 10.286, 5.847], [0.866, 9.529, 9.351], [1.59, 3.648, 9.163], [0.393, 9.871, 10.838], [9.614, 5.577, 7.508], [10.033, 0.743, 11.234], [4.76, 4.888, 11.661], [9.746, 2.586, 9.44], [6.267, 6.156, 8.037], [6.602, 0.678, 13.259], [4.55, 5.86, 6.127], [2.128, 0.3, 14.322], [10.116, 6.56, 5.14], [7.469, 5.895, 5.821], [5.995, 3.833, 6.598], [8.076, 2.392, 7.055], [6.442, 0.543, 9.259], [4.192, 0.136, 12.607], [9.087, 5.544, 5.932], [8.885, 1.597, 10.367], [3.85, 4.76, 8.298], [9.739, 8.798, 11.156], [1.092, 7.111, 12.054], [5.611, 5.758, 10.574], [0.854, 6.036, 10.911], [6.465, 2.39, 7.08], [7.866, 2.232, 11.394], [0.138, 6.72, 9.631], [8.237, 8.163, 11.222], [1.166, 6.438, 14.901], [1.184, 1.15, 19.822], [4.561, 0.864, 22.008], [8.053, 2.126, 23.586], [2.881, 8.396, 13.463], [0.91, 6.12, 19.916], [10.188, 6.24, 16.239], [6.299, 3.277, 24.015], [6.19, 4.825, 20.346], [9.895, 3.594, 18.293], [9.799, 4.712, 22.484], [10.014, 2.212, 19.78], [4.56, 6.114, 22.002], [9.806, 0.835, 23.961], [1.05, 0.869, 22.003], [4.555, 7.373, 23.584], [4.514, 2.697, 17.408], [8.002, 4.396, 18.489], [9.809, 8.527, 24.014], [8.056, 8.842, 22.2], [4.558, 8.841, 22.195], [4.643, 10.206, 18.367], [9.558, 0.595, 15.659], [4.554, 2.126, 23.587], [6.076, 7.959, 16.852], [4.738, 1.046, 19.878], [8.928, 2.161, 13.888], [7.071, 2.814, 13.162], [2.826, 10.301, 20.326], [1.051, 2.126, 23.585], [7.116, 2.835, 15.548], [1.05, 3.593, 22.194], [1.052, 7.377, 23.58], [9.618, 7.291, 20.125], [10.39, 8.126, 16.881], [6.188, 8.845, 18.719], [6.31, 0.836, 23.958], [4.553, 3.588, 22.192], [2.803, 6.084, 23.946], [9.806, 9.964, 22.487], [8.049, 6.119, 22.003], [2.802, 4.707, 22.481], [8.051, 3.592, 22.196], [1.045, 6.117, 22.0], [0.385, 5.471, 17.998], [6.032, 5.298, 16.996], [6.392, 7.267, 19.904], [9.851, 8.702, 18.773], [4.189, 7.621, 18.807], [2.803, 8.524, 24.012], [2.727, 5.249, 20.439], [4.602, 5.952, 19.893], [9.839, 4.793, 20.302], [6.304, 6.084, 23.96], [10.043, 10.162, 20.264], [6.303, 8.526, 24.017], [6.535, 3.28, 17.464], [6.309, 9.959, 22.489], [8.061, 0.868, 22.005], [2.816, 9.13, 18.52], [8.001, 5.933, 19.84], [6.302, 4.711, 22.486], [9.834, 3.784, 16.207], [9.801, 3.278, 24.014], [2.803, 0.835, 23.954], [8.055, 7.374, 23.588], [2.802, 3.276, 24.012], [4.776, 6.962, 14.657], [3.142, 2.361, 19.802], [1.056, 8.844, 22.19], [9.8, 6.085, 23.956], [2.806, 9.96, 22.487], [1.151, 10.419, 18.178], [7.184, 6.601, 16.665], [1.403, 7.91, 19.27], [8.899, 2.284, 15.693], [8.309, 6.929, 18.027], [8.161, 0.996, 19.69], [1.434, 2.844, 18.115], [3.131, 3.343, 18.256], [10.32, 4.921, 11.445], [4.035, 6.784, 16.564], [7.503, 9.356, 12.038], [8.371, 6.384, 15.436], [1.163, 7.66, 13.648], [1.668, 9.955, 11.821], [6.246, 10.168, 20.385], [0.044, 8.905, 14.072], [8.452, 2.123, 17.595], [0.929, 9.986, 15.89], [2.73, 8.587, 16.643], [8.913, 10.558, 13.38], [8.04, 9.625, 18.481], [6.28, 2.131, 19.254]]}, "run_times": ["melt and quench of 2 cells with the learned potential PET-MAD, 64 runs (166 atoms): 2,985 to 5,822 s each on 4 vCPUs (AMD EPYC, Intel Xeon).", "r²SCAN relaxation, 128 runs (166 atoms): 103 to 894 s each on 16 vCPUs (AMD EPYC, Intel Xeon).", "HSE06 single point, 4 runs (166 atoms): 470 to 863 s each on 16 vCPUs (AMD EPYC, Intel Xeon)."]}